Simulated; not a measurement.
{"formula": "C17H15N3", "space_group": "P-1", "property": "refractive index and optical absorption", "method": {"name": "r²SCAN+rVV10 by independent particles, moved to HSE06's gap, without excitons, local fields, phonons or spin–orbit coupling", "program": "dft", "known_error": "In our tests on three crystals of molecules or rare-gas atoms the refractive index was 6 to 9% too high, partly because their relaxed cells are denser than the measured ones."}, "notes": ["Local fields, which are strong in a molecule or a molecular ion, would lower the index most along its bonds, and can halve the birefringence.", "The onsets rest on HSE06's gap, which is too narrow in such crystals, and leave out excitons, which lower a real edge and so take back much of that error, or reverse it. In our two tests, that gap lay 0.3 and 0.4 eV above the measured edge of absorption.", "Coordinates of k are in the reciprocal axes of the conventional cell.", "The remaining notes are on the crystal's structure and ground state.", "In a crystal of molecules, the gap in r²SCAN+rVV10 was typically 35 to 45% narrower than by G₀W₀ in our tests."], "values": {"refractive_index_at_long_wavelengths": 1.89, "electronic_permittivity": 3.58, "refractive_index_at_589_nm": 2.0, "refractive_index_at_589_nm_by_polarisation": {"at 37° from c": 1.58, "at 19° from a": 2.15, "at 47° from b": 2.2}, "birefringence_at_long_wavelengths": 0.511, "birefringence_at_589_nm": 0.626, "abbe_number": 8.7, "onset_of_direct_absorption_at_1_per_μm_eV": 3.0, "onset_above_band_gap_eV": 0.11, "onset_of_direct_absorption_at_10_per_μm_eV": 3.11, "direct_absorption_at_589_nm_per_μm": 0, "efficiency_of_an_ideal_solar_cell_0.5_μm_thick_by_direct_absorption_percent": 3.9}, "structure": {"cell": {"a": 8.016, "b": 9.145, "c": 9.998, "alpha": 109.28, "beta": 103.14, "gamma": 106.73}, "sites": [["C", "2i", 0.006, 0.2693, 0.0136], ["C", "2i", 0.0601, 0.3947, 0.6929], ["C", "2i", 0.0823, 0.046, 0.7969], ["C", "2i", 0.0901, 1.003, 0.1839], ["C", "2i", 0.1144, 0.5496, 0.8124], ["C", "2i", 0.1205, 0.7282, 0.3575], ["C", "2i", 0.1299, 0.8936, 0.0746], ["C", "2i", 0.183, 0.3173, 0.9987], ["C", "2i", 0.1965, 0.358, 0.6189], ["C", "2i", 0.1972, 0.535, 0.1749], ["C", "2i", 0.2214, 0.2042, 0.8892], ["C", "2i", 0.2471, 0.6962, 0.2909], ["C", "2i", 0.2592, 0.4722, 0.5408], ["C", "2i", 0.3102, 0.6747, 0.8758], ["C", "2i", 0.3545, 0.7559, 0.7687], ["C", "2i", 0.409, 0.648, 0.6479], ["C", "2i", 0.4238, 0.8211, 0.3276], ["H", "2i", 0.1088, 0.9588, 0.709], ["H", "2i", 0.1312, 0.2263, 0.5357], ["H", "2i", 0.1375, 0.4826, 0.4746], ["H", "2i", 0.1617, 0.8516, 0.4476], ["H", "2i", 0.1946, 0.1296, 0.2548], ["H", "2i", 0.2611, 0.9378, 0.0593], ["H", "2i", 0.2355, 0.7792, 0.7158], ["H", "2i", 0.32, 0.3685, 0.7022], ["H", "2i", 0.3156, 0.41, 0.4595], ["H", "2i", 0.3414, 0.7681, 0.9886], ["H", "2i", 0.3546, 0.2425, 0.8748], ["H", "2i", 0.4005, 0.6071, 0.8904], ["H", "2i", 0.4501, 0.716, 0.581], ["H", "2i", 0.4692, 0.8797, 0.8351], ["H", "2i", 0.4675, 0.3668, 0.2938], ["N", "2i", 0.0151, 0.4136, 0.1283], ["N", "2i", 0.2981, 0.4805, 0.0993], ["N", "2i", 0.4327, 0.0784, 0.6476]], "relaxed_in": "r²SCAN+rVV10", "starting_structure": "a measured one from the Crystallography Open Database"}, "ground_state": {"method": "r²SCAN+rVV10", "program": "dft", "energy_above_hull_meV_per_atom": 178, "magnetic_order": "none"}, "notes_on_the_results": {"notes": ["Every transition is moved up by 0.63 eV, which makes the least direct gap 2.93 eV, as in HSE06. The band gap in HSE06 is 2.88 eV, and without phonons nothing is absorbed between the two.", "The transition across r²SCAN+rVV10's least direct gap, at a point near k = (0.26, −0.25, 0.44), is forbidden or nearly so: its Kane energy 2|p|²/m is under 0.01 eV. The first transition at that point whose mean Kane energy is 1 eV or more lies 1.13 eV higher.", "Some polarisation reaches 1 per μm at 2.96 eV, and each has done so by 3.85 eV. But they don't all reach it at once until 4.17 eV.", "Up to 10 eV, the mean ε₂, smoothed by 0.1 eV, has 5 peaks, of which the lowest in energy and the most prominent are 3.1 at 3.2 eV, 4.7 at 4.4 eV, 2.9 at 6.4 eV and 2.2 at 8.9 eV.", "Sunlight (AM1.5G) offers 2.6 mA/cm² above the band gap of 2.88 eV, of which a film 500 nm thick on a mirror, with no reflection at its front, absorbs 1.6. With only the radiative loss of a perfect absorber with that gap, a film's efficiency would be 3.9%."]}, "run_times": {"this_property": ["HSE06 single point with band energies (70 atoms, 18 k-points, bands at 8 k-points): 71 s on 32 vCPUs (Intel Xeon).", "r²SCAN+rVV10 single point with independent-particle optics (70 atoms, 36 k-points, 256 bands, k·p interpolation between the k-points): 1.9 min on 16 vCPUs (Intel Xeon).", "r²SCAN+rVV10 single point with independent-particle optics (70 atoms, 36 k-points, 1 k-point for the optics, 89 empty bands): 59 s on 16 vCPUs (Intel Xeon).", "Together these used 84 vCPU-minutes."]}}